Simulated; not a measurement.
{"formula": "Zr3Au2Al", "space_group": "P4/mmm", "property": "Mössbauer parameters", "of": {"nucleus": "197Au"}, "method": {"name": "r²SCAN", "program": "dft", "known_error": "Those of linear gold(I) were 11 to 38% too small, and those of square-planar gold(III) up to 1.9 mm/s off, most of all where the measured one is near zero."}, "notes": ["Spin–orbit coupling is left out, which can move the gradients at and beside Au. In our tests it moved some heavy elements' by next to nothing, and Bi's in Bi₂Se₃ by over half.", "The line was fitted to shifts from −1.47 to +2.45 mm/s, so one outside that range may be further off."], "values": {"sites": {"Au": {"isomer_shift_mm_per_s": null, "quadrupole_splitting_mm_per_s": -1.84, "Vzz_1e21_V_per_m2": -17.4, "asymmetry": 0, "Vzz_axis": "along c"}}}, "structure": {"cell": {"a": 3.064, "c": 12.354}, "sites": [["Zr", "1a", 0, 0, 0], ["Zr", "2g", 0, 0, 0.3351], ["Au", "2h", 0.5, 0.5, 0.1662], ["Al", "1d", 0.5, 0.5, 0.5]], "relaxed_in": "r²SCAN", "starting_structure": "a calculated one from the Alexandria database"}, "ground_state": {"method": "r²SCAN", "program": "dft", "energy_above_hull_meV_per_atom": 61, "magnetic_order": "none"}, "notes_on_the_results": {"notes": ["The parameters are for atoms at rest. Velocities are for the γ ray of 77.3 keV. The splitting has the sign of eQVzz, for the ground level's tabulated quadrupole moment Q of +547 mb (Stone, IAEA, INDC(NDS)-0833, 2021).", "At Au the isomer shift comes out as +4.77 mm/s.", "By Löwdin's projections in the DFT code, Au's d orbitals hold 9.56 electrons, and dxy + dx²−y² − (dxz + dyz)/2 − dz² is +0.04, with z along the axis of Vzz. These counts move charge from anions to cations, so they compare only between sites with like neighbours, and to about 0.03 electron. A positive imbalance makes Vzz more positive, but uneven p orbitals, which aren't counted, often outweigh it.", "The isomer shift is against a source in Pt, from the density at the nucleus by a straight line that is fitted to the measured shifts of 12 sites. It misses those by nearly a fifth of their range, so the shift isn't given as a value."]}, "run_times": {"this_property": ["r²SCAN single point with electric field gradients (6 atoms, 3,528 k-points): 52 s on 4 vCPUs (Intel Xeon).", "r²SCAN single point with electric field gradients on a coarser k-mesh as a check (6 atoms, 1,734 k-points): 30 s on 4 vCPUs (Intel Xeon).", "r²SCAN single point (6 atoms, 768 k-points): 14 s on 4 vCPUs (AMD EPYC).", "Together these used 6.4 vCPU-minutes."]}}